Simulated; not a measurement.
{"material": "amorphous SiO₂/largely crystalline HfO₂ with an oxide layer of 75% Mo and 25% Gd", "family": "dipole layers between amorphous silica and largely crystalline hafnia", "design": {"dopant": "Mo", "codopant": "Gd", "share": 25}, "added_cations_1e14_per_cm2": {"Gd": 1.81, "Mo": 5.44}, "method": "Learned potentials made this structure. NEP89 quenched the two films, and PET-MAD relaxed them, and then, with every mass set to 25 u, melted the middle of the stack at 5000 K, held it at 3200 K for 4.5 ps, cooled it to 1400 K in 9 ps and then to 100 K, and relaxed it. r²SCAN in VASP at 420 eV (PAW, Γ point, dipole correction) then relaxed it for up to 12 steps, towards 0.12 eV/Å. Atoms tagged 0 stayed where the potentials put them, and those tagged 2 moved as one body. A threshold shift is the vacuum step of a blank, which is the same stack with a layer of HfO₂, less this stack's. The learned potential is poor for open 4f shells, so it melted Y in place of Gd, and only the DFT relaxation tells the two apart. There Gd is trivalent, with its 4f electrons held in the core, so their levels are left out of the gap. Our DFT code has no PAW file of Eu, Gd or Yb with 4f in the core, so VASP calculated these cells. The undoped ones are our DFT code's.", "check_against_measurements": "This method missed its check: for six elements, differences between mean shifts were 0.32 V off, where 0.25 was allowed and predicting no change gives 0.44. That supports a large change's direction, and not its size. The other quantities are unchecked. Measured with Gd alone, in other stacks: about −0.35 V from a cap of unknown dose, though +0.11 V without the gate's silicon overlayer (Caraveo-Frescas et al., Applied Physics Letters, 2012). No measured shift was compared for Mo.", "limits": "There is no silicon channel, gate metal or fixed charge, and the layer was put at the interface by hand. The potentials have no explicit long-range electrostatics. PET-MAD's energies favour large dipoles more than r²SCAN's do, so it probably exaggerates differences between layers. The slab's free faces can set its gap. The melt's height is fixed by an assumed volume for each oxide, which the added thickness mostly repeats.", "note": "This is one small glass. Its step scatters from glass to glass by 0.6 to 1.2 V, depending on the layer, so only the mean of many is a prediction. A state's shares are of its weight inside VASP's PAW spheres, and another division would give other shares.", "zero_of_the_shifts": "The blank only adds HfO₂ to HfO₂, which should shift nothing, yet its vacuum step lies 0.26 ± 0.05 V from that of the stack with no layer, for an unknown cause. So the zero of these shifts is unsure by about that much, and those from the blank were mostly more negative than the measured ones.", "threshold_shift_of_all_cells_V": {"mean": -0.372, "standard_error": 0.076, "cells": 127, "mean_from_the_stack_with_no_layer": -0.111}, "r2SCAN": {"vacuum_step_hafnia_less_silica_eV": -0.228, "slab_gap_eV": 2.449, "highest_filled_state_shares": {"Si": 0.0, "O": 0.94, "Hf": 0.06, "Gd": 0.0, "Mo": 0.0}, "lowest_empty_state_shares": {"Si": 0.0, "O": 0.25, "Hf": 0.0, "Gd": 0.05, "Mo": 0.69}, "threshold_shift_V": -1.605, "largest_force_left_eV_per_angstrom": 0.163, "dopants": {"Gd": {"effective_coordination_number": 4.98, "oxygen_bond_angstrom": 2.262, "share_of_its_oxygens_on_Si": 0.4, "share_of_its_oxygens_on_Hf": 0.0}, "Mo": {"effective_coordination_number": 3.87, "oxygen_bond_angstrom": 1.765, "share_of_its_oxygens_on_Si": 0.21, "share_of_its_oxygens_on_Hf": 0.38}}, "Si_O_Si_bridges": 44, "oxygens_on_one_Si": 8, "O_O_bonds": 0}, "structure_from_the_learned_potentials": {"cell_angstrom": [10.5, 10.5, 31.0], "elements": "Si O O O O Si O Si O O O O O O O O Si O O O O Si Si O Si Si Si Si O O O O O O O O O Si O O O Si Si O O O Si O Si Si Si Si O O Si O O O O O O O Si Si O O Si Si O Si O O Hf O O O Hf O O Hf O Hf Hf Hf O O O Hf Hf Hf O O O O O O O O O O O Hf O Hf Hf O O O Hf Hf O Hf O Hf O O O O O Hf Hf O O O O O Hf O O O O Hf Hf O Hf O O O O O O O Hf Hf O Gd O Mo O O O O O O O O Mo O O Mo O O O O O Gd O Mo Mo Mo O O O", "tags": "11111001100110100000000001110111011111111100100110011011011010110000000121211111112121121212121212212222112111111121222221222111221221112222122211111111111111111111111111111", "positions_angstrom": [[1.307, 9.467, 11.572], [7.605, 4.782, 11.874], [8.511, 0.959, 11.34], [1.421, 7.863, 11.328], [4.331, 0.589, 10.504], [8.188, 0.898, 7.052], [1.486, 5.811, 5.403], [4.673, 1.998, 11.299], [10.103, 5.963, 11.616], [5.612, 6.841, 7.4], [10.018, 4.666, 8.662], [8.244, 3.19, 9.99], [9.75, 4.383, 13.6], [2.063, 1.444, 8.023], [8.816, 9.023, 10.498], [3.98, 1.221, 6.074], [5.26, 0.381, 6.645], [0.76, 6.857, 7.718], [5.217, 0.581, 8.246], [10.128, 4.132, 6.156], [8.543, 2.496, 7.379], [6.962, 6.324, 8.198], [1.515, 7.2, 6.312], [6.756, 0.891, 6.24], [4.861, 9.972, 9.354], [1.18, 6.269, 11.352], [9.314, 2.141, 10.601], [5.718, 1.374, 14.262], [9.312, 0.175, 6.078], [3.368, 2.979, 11.558], [8.559, 6.576, 13.663], [2.156, 5.41, 12.327], [3.102, 7.544, 6.526], [10.416, 9.859, 12.298], [5.766, 3.066, 10.675], [2.493, 9.802, 12.647], [6.233, 9.363, 9.98], [0.105, 3.012, 13.282], [1.546, 10.347, 10.234], [10.297, 1.643, 9.425], [6.605, 5.366, 9.514], [4.836, 4.067, 15.093], [1.259, 4.335, 6.116], [4.125, 8.691, 8.661], [1.636, 5.699, 9.934], [7.865, 5.227, 7.333], [2.407, 1.551, 6.393], [7.808, 9.484, 12.925], [8.892, 5.443, 12.592], [0.943, 5.465, 8.54], [9.067, 4.085, 7.411], [7.713, 9.152, 9.337], [5.655, 10.424, 14.855], [0.387, 9.993, 7.942], [8.846, 9.935, 11.839], [5.208, 1.539, 12.75], [1.448, 0.438, 5.697], [10.155, 1.819, 14.284], [4.061, 4.41, 13.724], [7.754, 7.709, 8.631], [10.297, 2.783, 11.721], [8.077, 10.421, 8.397], [7.0, 4.114, 10.491], [2.848, 3.991, 12.723], [0.643, 8.482, 5.76], [5.111, 9.277, 6.321], [0.287, 9.986, 6.319], [4.492, 8.036, 7.204], [2.027, 2.975, 5.659], [0.948, 0.635, 8.943], [1.867, 4.512, 7.62], [1.682, 3.195, 13.526], [8.39, 9.714, 24.058], [2.219, 6.063, 18.107], [4.509, 9.707, 25.545], [3.534, 1.151, 19.98], [10.152, 0.916, 21.428], [1.7, 7.412, 14.198], [6.283, 1.104, 19.895], [2.053, 6.101, 20.306], [5.872, 6.249, 21.682], [4.59, 7.913, 21.442], [0.555, 0.952, 25.155], [2.36, 9.98, 20.016], [7.275, 0.965, 23.775], [5.427, 7.326, 19.452], [8.671, 9.762, 21.867], [5.806, 0.96, 25.169], [7.266, 6.049, 20.237], [3.147, 6.198, 24.064], [3.445, 9.794, 21.884], [1.7, 9.7, 25.583], [8.594, 6.147, 21.919], [4.509, 6.202, 25.546], [6.106, 4.311, 19.97], [1.702, 6.197, 25.583], [8.662, 2.754, 21.979], [6.954, 6.214, 25.597], [1.704, 2.699, 25.582], [3.368, 6.142, 21.944], [4.559, 4.458, 23.581], [0.557, 7.951, 25.16], [4.555, 0.955, 23.583], [0.556, 4.45, 25.159], [2.116, 2.773, 20.29], [8.156, 7.908, 20.122], [4.512, 2.71, 25.538], [8.629, 2.048, 16.838], [7.38, 2.751, 20.416], [9.798, 7.912, 21.44], [2.98, 9.524, 15.47], [4.885, 0.931, 21.435], [3.378, 4.497, 20.0], [10.011, 4.45, 21.469], [9.802, 0.964, 23.572], [3.402, 2.744, 21.935], [9.806, 7.959, 23.576], [4.559, 7.95, 23.586], [9.759, 9.714, 25.53], [5.806, 4.46, 25.171], [8.392, 6.214, 24.064], [0.635, 9.5, 21.196], [7.277, 7.962, 23.778], [6.955, 2.711, 25.591], [6.952, 9.711, 25.588], [0.609, 6.282, 21.717], [4.756, 4.418, 21.485], [5.893, 9.51, 21.194], [2.028, 0.95, 23.767], [9.761, 6.208, 25.537], [5.946, 2.675, 21.863], [8.39, 2.714, 24.06], [3.145, 9.701, 24.066], [1.448, 9.526, 18.133], [7.569, 9.965, 19.988], [8.602, 4.449, 20.002], [9.804, 4.462, 23.575], [2.033, 7.949, 23.774], [7.277, 4.467, 23.78], [2.029, 4.45, 23.769], [0.674, 2.704, 21.764], [9.763, 2.71, 25.532], [5.808, 7.957, 25.173], [3.145, 2.702, 24.061], [10.409, 7.757, 16.533], [10.408, 6.325, 14.945], [7.073, 5.787, 18.055], [2.986, 8.644, 14.043], [8.761, 1.146, 20.012], [6.683, 9.462, 18.122], [0.863, 4.427, 19.948], [8.569, 10.112, 15.566], [7.298, 1.914, 14.294], [5.162, 7.709, 16.465], [4.024, 4.587, 16.404], [7.765, 7.423, 15.992], [8.684, 1.301, 15.325], [9.198, 9.598, 18.438], [4.584, 7.957, 13.692], [5.227, 8.472, 18.038], [1.227, 4.723, 15.878], [2.92, 7.952, 20.206], [2.124, 3.064, 18.018], [4.988, 2.478, 15.217], [6.258, 4.864, 15.225], [6.65, 8.622, 14.429], [0.218, 7.361, 19.469], [0.018, 8.537, 18.106], [2.363, 4.573, 17.192], [7.457, 5.759, 16.375], [3.902, 9.529, 18.406], [1.04, 1.07, 19.904], [9.019, 5.023, 16.269]]}, "structure_after_r2SCAN": {"cell_angstrom": [10.5, 10.5, 31.0], "elements": "Si O O O O Si O Si O O O O O O O O Si O O O O Si Si O Si Si Si Si O O O O O O O O O Si O O O Si Si O O O Si O Si Si Si Si O O Si O O O O O O O Si Si O O Si Si O Si O O Hf O O O Hf O O Hf O Hf Hf Hf O O O Hf Hf Hf O O O O O O O O O O O Hf O Hf Hf O O O Hf Hf O Hf O Hf O O O O O Hf Hf O O O O O Hf O O O O Hf Hf O Hf O O O O O O O Hf Hf O Gd O Mo O O O O O O O O Mo O O Mo O O O O O Gd O Mo Mo Mo O O O", "tags": "11111001100110100000000001110111011111111100100110011011011010110000000121211111112121121212121212212222112111111121222221222111221221112222122211111111111111111111111111111", "positions_angstrom": [[1.291, 9.47, 11.624], [7.582, 4.836, 11.868], [8.528, 1.007, 11.327], [1.369, 7.867, 11.351], [4.36, 0.601, 10.529], [8.188, 0.898, 7.052], [1.486, 5.811, 5.403], [4.679, 2.005, 11.373], [10.069, 5.962, 11.626], [5.612, 6.841, 7.4], [10.018, 4.666, 8.662], [8.22, 3.22, 9.973], [9.623, 4.434, 13.657], [2.063, 1.444, 8.023], [8.802, 9.048, 10.517], [3.98, 1.221, 6.074], [5.26, 0.381, 6.645], [0.76, 6.857, 7.718], [5.217, 0.581, 8.246], [10.128, 4.132, 6.156], [8.543, 2.496, 7.379], [6.962, 6.324, 8.198], [1.515, 7.2, 6.312], [6.756, 0.891, 6.24], [4.861, 9.972, 9.354], [1.143, 6.271, 11.374], [9.316, 2.196, 10.587], [5.58, 1.345, 14.381], [9.312, 0.175, 6.078], [3.357, 2.96, 11.68], [8.46, 6.691, 13.633], [2.143, 5.417, 12.322], [3.102, 7.544, 6.526], [10.392, 9.892, 12.318], [5.746, 3.091, 10.724], [2.431, 9.693, 12.773], [6.233, 9.353, 9.962], [-0.016, 3.074, 13.298], [1.531, 10.349, 10.263], [10.308, 1.666, 9.422], [6.585, 5.372, 9.504], [4.464, 3.957, 15.335], [1.259, 4.335, 6.116], [4.125, 8.691, 8.661], [1.604, 5.718, 9.941], [7.865, 5.227, 7.333], [2.407, 1.551, 6.393], [7.755, 9.588, 12.916], [8.847, 5.521, 12.618], [0.943, 5.465, 8.54], [9.067, 4.085, 7.411], [7.72, 9.152, 9.341], [5.517, 10.342, 14.842], [0.387, 9.993, 7.942], [8.833, 9.987, 11.848], [5.259, 1.562, 12.812], [1.448, 0.438, 5.697], [9.982, 1.82, 14.189], [3.903, 4.406, 13.89], [7.754, 7.709, 8.631], [10.257, 2.892, 11.709], [8.077, 10.421, 8.397], [6.978, 4.135, 10.508], [2.772, 3.996, 12.804], [0.643, 8.482, 5.76], [5.111, 9.277, 6.321], [0.287, 9.986, 6.319], [4.492, 8.036, 7.204], [2.027, 2.975, 5.659], [0.948, 0.635, 8.943], [1.867, 4.512, 7.62], [1.554, 3.248, 13.583], [8.031, 9.58, 24.534], [1.925, 5.852, 18.541], [4.15, 9.573, 26.02], [3.18, 0.968, 20.441], [9.786, 0.792, 21.919], [1.433, 7.33, 14.429], [5.932, 0.96, 20.408], [1.715, 5.954, 20.771], [5.532, 6.114, 22.176], [4.237, 7.772, 21.942], [0.196, 0.818, 25.631], [1.991, 9.824, 20.515], [6.916, 0.831, 24.251], [5.076, 7.156, 19.983], [8.322, 9.64, 22.348], [5.448, 0.826, 25.645], [6.937, 5.918, 20.735], [2.788, 6.064, 24.54], [3.09, 9.654, 22.366], [1.342, 9.566, 26.059], [8.255, 6.012, 22.402], [4.151, 6.067, 26.022], [5.77, 4.205, 20.441], [1.343, 6.063, 26.059], [8.311, 2.614, 22.462], [6.596, 6.079, 26.073], [1.346, 2.564, 26.058], [3.019, 6.01, 22.417], [4.201, 4.323, 24.057], [0.199, 7.816, 25.636], [4.197, 0.821, 24.059], [0.198, 4.316, 25.635], [1.758, 2.632, 20.776], [7.812, 7.785, 20.645], [4.154, 2.575, 26.014], [8.878, 1.9, 16.919], [7.02, 2.618, 20.913], [9.456, 7.779, 21.937], [2.81, 9.428, 15.636], [4.515, 0.798, 21.918], [3.027, 4.346, 20.511], [9.665, 4.323, 21.96], [9.444, 0.83, 24.047], [3.05, 2.582, 22.404], [9.448, 7.824, 24.052], [4.201, 7.815, 24.062], [9.401, 9.579, 26.005], [5.447, 4.326, 25.647], [8.034, 6.079, 24.54], [0.28, 9.358, 21.69], [6.919, 7.827, 24.254], [6.596, 2.577, 26.067], [6.593, 9.577, 26.064], [0.268, 6.161, 22.174], [4.413, 4.295, 21.968], [5.53, 9.367, 21.68], [1.67, 0.816, 24.243], [9.402, 6.074, 26.013], [5.581, 2.554, 22.33], [8.032, 2.58, 24.536], [2.787, 9.567, 24.542], [1.105, 9.42, 18.635], [7.213, 9.827, 20.49], [8.255, 4.312, 20.504], [9.445, 4.328, 24.051], [1.674, 7.814, 24.25], [6.918, 4.333, 24.256], [1.67, 4.315, 24.245], [0.319, 2.577, 22.24], [9.404, 2.576, 26.007], [5.449, 7.823, 25.649], [2.786, 2.567, 24.537], [10.101, 7.655, 16.982], [9.978, 6.322, 15.302], [6.946, 5.937, 18.513], [2.776, 8.511, 14.229], [8.4, 1.012, 20.502], [6.35, 9.273, 18.622], [0.522, 4.295, 20.453], [8.506, 10.042, 15.567], [7.12, 1.929, 14.649], [5.008, 7.263, 16.998], [3.437, 4.278, 16.547], [7.508, 7.369, 16.056], [8.651, 1.247, 15.386], [8.849, 9.46, 18.927], [4.386, 7.795, 13.99], [4.946, 8.211, 18.504], [0.641, 4.631, 16.332], [2.574, 7.812, 20.688], [1.698, 2.957, 18.461], [4.694, 2.369, 15.292], [5.774, 4.835, 15.707], [6.604, 8.567, 14.364], [-0.128, 7.219, 19.922], [-0.319, 8.413, 18.58], [1.895, 4.412, 17.54], [6.955, 5.846, 16.765], [3.576, 9.232, 18.75], [0.692, 0.925, 20.429], [8.409, 4.954, 16.432]]}, "run_times": ["melt and quench of 2 cells with the learned potential PET-MAD, 64 runs (173 atoms): 2,677 to 6,083 s each on 4 vCPUs (AMD EPYC, Intel Xeon).", "r²SCAN relaxation in VASP, 128 runs (173 atoms): 1,698 to 10,120 s each on 16 vCPUs (AMD EPYC, Intel Xeon).", "HSE06 single point in VASP, 4 runs (173 atoms): 1,449 to 2,208 s each on 16 vCPUs (AMD EPYC, Intel Xeon)."]}